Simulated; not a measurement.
{"formula": "LiBa2ReN4", "space_group": "P2_1/m", "property": "point defect", "of": {"defect": "Mg on Li's site"}, "method": {"name": "r²SCAN supercell at one k-point, searched from several starting structures in PBEsol, corrected for its size, and set against HSE06's band edges", "program": "VASP 6.6.1, with our DFT code for the band edges and the permittivity, and pydefect 0.10.1 for the correction"}, "notes": ["Charges from +1 to −1 were calculated, in a supercell of 64 atoms whose images lie 10.1 Å apart. There, at one mean-value k-point, away from Γ, VASP relaxed ten defect structures with PBEsol, and then, with r²SCAN, the best at each charge that the defect held. A relaxation stops, often at its first step in the second functional, once it is predicted to gain under 4 meV more in the first or 8 meV in the second, and that gain is counted. One that runs out of steps may have up to 50 meV left. The size correction (after Kumagai and Oba) uses a static permittivity of 12.5 to 14.1 by axis.", "The remaining notes are on the crystal's structure and ground state.", "The gap in r²SCAN is typically 20 to 30% too narrow, by our tests."], "caution": "Some of these results are doubtful; see the notes after them.", "values": {"host_band_gap_eV": 2.82, "stable_charges": [1, 0], "transition_levels": [{"charges": "+1/0", "above_valence_band_eV": 2.77, "below_conduction_band_eV": 0.05, "kind": "shallow donor"}], "formation_energy_with_fermi_level_at_valence_band_top_eV": {"+1": -2.46, "0": 0.31}, "formation_energy_with_fermi_level_in_mid_gap_eV": -1.05, "growth_for_these_energies": {"favours_the_defect": "most", "chemical_potentials_from_elements_at_0_K_eV": {"Mg": -0.85, "Li": -1.48}, "in_equilibrium_with": ["N₂ gas at 1000 K and 1 bar", "elemental Re", "solid Ba₃ReN₄ (structure by analogy)", "solid Mg₃N₂ from the Materials Project"]}}, "structure": {"cell": {"a": 6.54, "b": 6.002, "c": 7.485, "beta": 109.71}, "sites": [["Li", "2e", 0.15, 0.25, 0.3644], ["Ba", "2e", 0.6912, 0.25, 0.4217], ["Ba", "2e", 0.7647, 0.25, 0.946], ["Re", "2e", 0.2073, 0.25, 0.7861], ["N", "2e", 0.3727, 0.25, 0.0337], ["N", "2e", 0.3793, 0.25, 0.6343], ["N", "4f", 0.032, 0.0077, 0.7347]], "relaxed_in": "r²SCAN", "starting_structure": "a calculated one from the Materials Project"}, "ground_state": {"method": "r²SCAN", "program": "our DFT code", "energy_above_hull_meV_per_atom": 0, "magnetic_order": "none"}, "notes_on_the_results": {"notes": ["Aligned by the mean electrostatic potential, HSE06's valence-band top lies 0.46 eV below r²SCAN's, and its conduction-band bottom 0.23 eV above r²SCAN's, whose gap is 2.13 eV with the supercell's settings. These values leave out spin–orbit coupling, which hardly changes the ground state's gap. Unless it is said below, a deep level stays put while those edges move, so its depth changes by that edge's shift.", "The level (+1/0) is shallow: no deeper state of its electron was found by a search that began in PBEsol, and a hydrogen-like model with a calculated band mass of 0.69 free-electron masses binds it by roughly 0.052 eV.", "At a charge of +1, it has 4 N at 2.03 to 2.26 Å, where Li had 3 N at 1.94 to 2.07 Å, and lies 0.5 Å off the site.", "At a charge of −1 the extra electrons spread widely from each of the search's usual starting structures that settled in PBEsol, whose conduction band lies too low. So four distorted starting structures were relaxed again at a k-point where that band lies 0.49 eV higher. None gave a settled structure with those electrons localised in the gap. A DX centre isn't ruled out.", "N₂ is taken as no richer than at 1000 K and 1 bar, and all else is at 0 K. With the Fermi level less than 2.46 eV above the valence-band top its energy is below zero, so it would form until it had pushed the Fermi level back.", "Only the nearest neighbours are listed, so longer bonds may be left out. HSE06 often makes so wide a gap too narrow, by a few tenths of an eV or, in the widest, by over 2 eV, so levels may lie further from one edge or both than is given, and one just inside the true gap may be missed. The edges' error also passes into the formation energies of charged states, and of those with a shallow or localised carrier."], "on_the_method": {"known_error": "Twenty donors' levels were 0.15 eV from measured ones on average, but the seven deeper than 0.1 eV were 0.4 off and the worst 1.4; formation energies were 0.5 eV off for Schottky and Frenkel pairs, nearly all in halides, and a like calculation of neutral oxygen vacancies was 0.8 eV off."}}, "run_times": {"this_property": ["Our DFT code, r²SCAN single point (16 atoms, 36 k-points): 10 s on 4 vCPUs (AMD EPYC).", "Our DFT code, HSE06 single point with band energies (16 atoms, 36 k-points, bands at 2 k-points): 1.7 min on 16 vCPUs (AMD EPYC).", "Our DFT code, r²SCAN single point with band energies (16 atoms, 80 k-points, bands at 4 k-points): 13 s on 4 vCPUs (AMD EPYC).", "Our DFT code, r²SCAN DFPT Γ-point phonons, permittivity and Born charges with their ground state (16 atoms, 60 k-points, further k-points of its own for the field's response): 42 s on 16 vCPUs (AMD EPYC).", "pydefect, finite-size charge corrections, 10 runs: 2 s each on 4 vCPUs (Intel Xeon), summing to 20 s.", "Its runs, timed or not, include those on the perfect crystal, and any on an element, but not those behind its hull of competing phases."]}}